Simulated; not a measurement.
{"material": "amorphous Al₅₆Si₃₄Y₁₀ oxide", "nominal_atomic_percent": {"Al": 20.97, "O": 62.55, "Si": 12.73, "Y": 3.75}, "how_its_cells_were_made": "The learned potential PET-MAD-S 1.6 cooled 6 melts of about 102 atoms (starting temperature 3800 to 4200 K) at 83 to 92 K/ps, with its pressure corrected to DFT's, to 45% of their starting temperature, and then to 300 K in a few ps. VASP, in r²SCAN+rVV10 without spin, then relaxed each glass's atoms and volume at 0 K. Springs kept the hot anions from pairing. So fast a quench leaves more disorder than a real glass has, and the composition may really crystallise or unmix.", "cell": "Number 1 of 6. One cell's values scatter about the glass's.", "atoms_in_the_cell": {"Al": 22, "O": 65, "Si": 13, "Y": 4}, "structure": {"method": "A learned potential's quench, last relaxed in r²SCAN+rVV10 by our DFT code.", "cubic_cell_side_angstrom": 10.688, "positions_angstrom": {"Al": [[7.64, 9.01, 10.37], [6.45, 2.18, 2.0], [3.33, 4.15, 6.38], [9.96, 1.79, 3.06], [8.52, 4.01, 5.27], [2.48, 10.3, 9.68], [8.97, 9.4, 2.68], [4.99, 1.19, 8.7], [2.28, 1.2, 7.12], [5.59, 3.51, 4.53], [3.46, 1.88, 1.63], [5.89, 8.21, 2.42], [5.07, 10.24, 0.76], [4.83, 4.88, 1.53], [0.61, 8.62, 0.65], [5.93, 5.21, 7.02], [3.1, 7.83, 2.54], [3.43, 10.34, 3.81], [10.33, 1.93, 5.97], [3.69, 7.66, 10.66], [10.51, 7.64, 8.36], [6.34, 3.73, 10.01]], "O": [[10.04, 9.09, 7.53], [0.89, 10.29, 10.6], [1.96, 4.98, 5.65], [9.0, 5.53, 4.5], [4.85, 5.0, 10.37], [9.47, 8.35, 4.03], [7.73, 6.4, 10.51], [7.44, 2.45, 9.48], [7.6, 8.99, 6.24], [0.35, 2.07, 9.63], [2.06, 9.06, 8.43], [4.38, 4.57, 7.78], [8.69, 6.98, 8.08], [0.2, 1.75, 1.61], [7.68, 1.33, 1.17], [6.87, 8.53, 8.88], [2.89, 1.2, 3.14], [2.34, 4.35, 9.53], [6.44, 2.18, 3.76], [6.29, 9.0, 0.82], [8.74, 8.37, 1.09], [6.29, 3.74, 1.15], [0.57, 0.82, 7.07], [7.2, 9.23, 3.29], [9.37, 5.7, 1.82], [0.45, 9.8, 5.18], [4.01, 3.11, 5.11], [5.34, 4.91, 3.36], [6.91, 4.92, 8.61], [3.26, 0.74, 8.53], [5.04, 1.16, 1.54], [7.12, 6.81, 2.38], [8.98, 0.38, 3.3], [0.56, 6.37, 7.37], [4.8, 2.8, 9.42], [3.55, 3.61, 1.91], [2.76, 7.37, 6.48], [9.12, 0.59, 6.05], [0.16, 9.09, 2.34], [2.18, 2.92, 7.06], [3.82, 9.48, 10.47], [0.6, 4.61, 3.09], [5.94, 0.42, 9.96], [4.33, 9.32, 2.4], [4.48, 9.1, 7.22], [9.52, 4.82, 9.35], [10.61, 7.7, 10.06], [3.03, 0.24, 5.86], [2.23, 8.96, 3.68], [9.63, 3.42, 6.47], [4.54, 6.9, 1.42], [2.19, 7.82, 0.99], [5.43, 7.48, 4.08], [3.78, 7.18, 8.99], [0.39, 2.05, 4.42], [8.98, 3.36, 3.48], [5.04, 10.25, 4.77], [2.51, 1.31, 0.29], [8.47, 10.49, 9.96], [5.49, 0.84, 7.03], [3.15, 6.35, 3.55], [0.78, 7.17, 4.74], [4.63, 5.5, 5.69], [6.82, 4.08, 5.77], [6.65, 6.77, 6.71]], "Si": [[0.51, 8.64, 4.02], [9.75, 4.86, 3.15], [7.39, 8.0, 7.5], [3.26, 8.15, 7.81], [7.52, 1.05, 10.27], [10.32, 10.22, 6.49], [3.88, 4.22, 9.32], [4.52, 10.42, 6.3], [8.29, 6.77, 1.3], [8.27, 5.73, 9.12], [1.47, 6.49, 6.01], [0.84, 1.28, 0.23], [4.57, 6.14, 4.22]], "Y": [[2.13, 3.36, 3.79], [0.51, 3.88, 8.5], [7.65, 7.36, 4.63], [7.26, 0.14, 4.8]]}}, "density": {"method": "The volume that VASP's r²SCAN+rVV10 gave after the learned potential's quench.", "known_error": "It was 4% from the measured density (root mean square) in 45 oxide glasses and dense films.", "g_per_cm3": 3.2}, "thermal_conductivity": {"method": "Calculated by the harmonic theory of Allen and Feldman, in r²SCAN+rVV10 without spin, by our plane-wave PAW DFT code. That relaxed the cell's atoms again at its volume, to 0.003 eV/Å, and found its force constants by perturbation theory, at 500 eV and Γ. They were interpolated to 4×4×4 wavevectors, with the long-ranged forces of the Born charges. A mode's diffusivity sums its couplings to the others by the heat flux, and we gave that sum's delta function a Gaussian's standard deviation of 1.4 meV, which is four spacings of the lower half of the modes. The modes have Bose–Einstein statistics, and the structure is frozen at every temperature. Anharmonicity, the long free paths of sound waves, any electrons' heat and a film's interfaces are left out.", "known_error": "It usually reads low, and it failed its check on films. For about 55 bulk oxide glasses at room temperature, it gave a median 0.8 of the measured value, and 0.65 to 1.1 for eight in ten. About a quarter of those were measured as diffusivities, which we multiplied by our own heat capacities. For 19 oxide and nitride films the median was 0.8 too, but that range was 0.5 to 1.6, and it predicted the changes between one laboratory's films no better than assuming none. In–Zn and In–Ga–Zn oxides read 0.45 to 0.75, and no oxide of Hf or Zr could be checked. Other temperatures are nearly unchecked, and the cold values can be much lower still, as Si₃N₄'s was at 100 K.", "at_300_k_w_per_m_k": 0.977, "along_x_y_and_z_at_300_k_w_per_m_k": [0.844, 0.963, 1.12], "by_temperature_w_per_m_k": {"100 K": 0.421, "150 K": 0.626, "200 K": 0.779, "250 K": 0.893, "300 K": 0.977, "400 K": 1.09, "500 K": 1.15, "600 K": 1.19}}, "dielectric_response": {"method": "Perturbation theory in r²SCAN+rVV10 by our DFT code, on a shifted 2×2×2 mesh, with the ions' part from the harmonic modes at Γ. One soft mode can dominate that part in a cell.", "known_error": "These weren't themselves checked against measurements. In 356 oxide cells both constants were a median 2% above those of a method in VASP, whose static constant erred by about 25% against measured oxides. That one was 1.6 to 1.8 times too high for five of nine films with much La or Zr, and only 0.4 to 0.6 of the four highest measured constants, those of Nb₂O₅, SrTa₂O₆, LaLuO₃ and a bismuth borate.", "electronic_dielectric_constant": 2.77, "static_dielectric_constant": 7.55, "mean_born_charges_e": {"Al": 2.76, "O": -1.8, "Si": 3.21, "Y": 3.63}}, "run_times": ["r²SCAN+rVV10 relaxation, perturbation theory with a field and Allen–Feldman sums in our DFT code (104 atoms): 368 s on 16 vCPUs (AMD EPYC)."]}